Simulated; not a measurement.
{"formula": "Sr2Ti2O5", "space_group": "Imma", "property": "surface energy and work function", "of": {"face": "(1 1 0)", "terminations": ["half a plane of TiO, with SrO at 0.66 Å, TiO2 at 1.33 Å, SrO at 1.99 Å and TiO at 2.65 Å beneath it as cut", "half a plane of TiO, with SrO at 0.64 Å, TiO2 at 1.30 Å, SrO at 1.97 Å and TiO at 2.61 Å beneath it as cut"]}, "method": {"name": "r²SCAN on a slab", "program": "dft"}, "notes": ["The cut leaves half of one plane on each side, and a face that ends in a whole plane can have very different values.", "The cut breaks 21.7 Sr–O (2.61 to 2.91 Å) and 8.7 Ti–O (1.87 to 2.03 Å) bonds per nm², for the two new faces together.", "The slab's two sides differ, so its energy and stress are their means, and any pair of numbers is in the order of the terminations.", "The slab is bare and stoichiometric. A learned potential (PET-OMat) chose its cut and starting positions, from which r²SCAN relaxed it, with its middle held.", "The remaining notes are on the crystal's structure and ground state.", "Without a U, r²SCAN can turn an insulating oxide or halide with moments into a metal.", "r²SCAN can give a metal moments that are too large, or that the real one lacks, and can choose the wrong order."], "caution": "Some of these results are doubtful; see the notes after them.", "values": {"mean_surface_energy_J_per_m2": null, "work_function_eV": null}, "structure": {"cell": {"a": 5.584, "b": 15.636, "c": 5.561}, "sites": [["Sr", "8h", 0, 0.1174, 0.4999], ["Ti", "4a", 0, 0, 0], ["Ti", "4e", 0, 0.25, 0.0188], ["O", "4c", 0.25, 0.25, 0.25], ["O", "8g", 0.25, 0.007, 0.25], ["O", "8h", 0, 0.1286, 0.9667]], "relaxed_in": "r²SCAN", "starting_structure": "a calculated one from the Open Quantum Materials Database", "slab": {"atoms": 72, "thickness_A": 10.5, "surface_cell": {"a": 8.75, "b": 11.12, "gamma": 71.5}}}, "ground_state": {"method": "r²SCAN", "program": "dft", "energy_above_hull_meV_per_atom": 70, "magnetic_order": "ferromagnetic", "kind_of_order_is_decided_in_this_method": false}, "notes_on_the_results": {"notes": ["Those differ slightly, which adds to the error of any difference between the runs, and can by itself fail a check.", "The slab, or the cell that it's set against, may not have kept the crystal's state of spins and orbitals. So its figures are unreliable, and none is given as a value.", "In r²SCAN+U (U = 1.4 eV on Ti) the crystal is a metal. Here it's relaxed and cut without the U, which our slabs keep only for closed shells, or for magnets with a clear gap. The slab's d or f electrons may still have settled in other orbitals than the crystal's, which isn't checked directly.", "The remaining notes are on the crystal's structure and ground state.", "Another structure of this formula, one from OQMD in space group P4/mmm, lies 7 meV per atom below the crystal.", "The magnetic order is undecided, since no other order was obtained on this structure.", "A distortion to a lower symmetry shifts atoms by up to 0.08 Å, which is averaged out in the structure that is given."], "on_the_method": {"known_error": "None applies, since it gives no value."}}, "run_times": {"this_property": ["The learned potential PET-OMat, first guess at the structure, which DFT may not use (18 atoms): 12 s on 4 vCPUs (AMD EPYC).", "The learned potential PET-OMat, screening and relaxations of candidate slabs, 4 runs (at most 96 atoms): from 1.8 min (1 face) to 5.6 min (13 faces) on 16 vCPUs (AMD EPYC), summing to 14 min.", "r²SCAN relaxation in a fixed cell (36 atoms, 49 k-points, spin-polarised, cell with vacuum, 7 steps): 24 min on 16 vCPUs (Intel Xeon).", "r²SCAN single point (36 atoms, 100 k-points, spin-polarised, cell with vacuum): 9.2 min on 16 vCPUs (Intel Xeon).", "r²SCAN single point, 9 runs (spin-polarised): from 8.6 min (36 atoms, 70 k-points, cell with vacuum) to 19 min (72 atoms, 35 k-points, cell with vacuum) on 16 vCPUs (Intel Xeon), summing to 2.1 h.", "r²SCAN relaxation in a fixed cell, 4 runs (spin-polarised, cell with vacuum): from 3.3 min (36 atoms, 35 k-points, 8 steps) to 44 min (72 atoms, 20 k-points, 20 steps) on 16 vCPUs, summing to 83 min.", "Together these used 68 vCPU-hours.", "These runs were for 5 cuts of its faces together."]}}